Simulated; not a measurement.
{"property": "adsorption energy", "adsorbate": "AlEt3", "adsorbate_name": "triethylaluminium", "adsorbate_formula": "C6H15Al", "surface": "α-cristobalite SiO₂(101) with 4.9 single silanols per nm²", "series": ["Adsorption of compounds of Al on α-cristobalite SiO₂(101) with 4.9 single silanols per nm², changing the ligands", "Adsorption of the compounds MEt3 on α-cristobalite SiO₂(101) with 4.9 single silanols per nm², changing the central atom M", "Adsorption of AlEt3 on hydroxylated crystalline oxides, changing the oxide", "Adsorption of AlEt3 on hydroxylated SiO₂, changing its form and face", "Adsorption of AlEt3 on the metals, nitrides and oxides that meet in selective deposition, changing the surface", "Adsorption of AlEt3 on α-cristobalite SiO₂(101), changing how the surface is ended"], "definition": "The energy of the slab with one adsorbate, less those of the relaxed clean slab and the free adsorbate, so that a negative one means binding. It has no zero-point, thermal or spin–orbit term.", "method": "Plane-wave PAW DFT, with a dipole correction and Gaussian smearing of 0.01 eV, extrapolated to none. r²SCAN+rVV10 relaxed the slabs at a cutoff of 570 eV with the Γ point. rev-vdW-DF2, RPBE-D3, HSE06-D3 and ωB97M-V are self-consistent single points on those structures, at 510 eV (570 for ωB97M-V). D3 is the dftd3 library's, with zero damping for RPBE and Becke–Johnson damping for HSE06. The free adsorbate is in a box, at Γ, relaxed from a conformer that the learned potential OrbMol chose. The DFT code's cutoffs are the middle of a smooth edge, and its single points have its search for lower electronic states. The slab's runs have no spin, and that with the adsorbate was tested for a magnetic state.", "slab": "The slab was cut from the bulk crystal, with two sheets of tetrahedra. Its lowest layers are held at the bulk's places, and their cut bonds are capped with H. Its top was annealed with the learned potential PET-MAD-S 1.6, and r²SCAN+rVV10 then chose among several forms. Its cell has 64 O, 32 Si and 16 H, and one adsorbate on one side, which is 0.61 per nm².", "search": "The learned potential PET-MAD with D3 and another learned potential proposed poses from 240 starts and 48 further moves. DFT took a few steps in 10 trials, and went on to relax 4. The search was for the whole molecule, and didn't look for its reactions, whose products may lie much lower. Starts were put in contact, so a barrier may lie between the gas and a structure here.", "known_errors": "Against 14 measured energies of small molecules on hydroxylated silica, r²SCAN+rVV10 failed our check. It missed them by 0.51 eV on average (95% of their mean), mostly binding too strongly, and changes between like cases by 0.30 eV (326%). The other methods' errors in the energies were 83% in rev-vdW-DF2, 78% in RPBE-D3, 101% in HSE06-D3 and 93% in ωB97M-V. All but one of those cases set a powder against the best site of a small patch of glass, which has deep hollows and strained Si. They leave out additions across a Si–O bond, by a rule made after the first results. On quartz, the one crystal, r²SCAN+rVV10's error was 5%. None of those adsorbates had Al. In 76 adsorptions of molecules on silicon and, less often, its oxide and nitride, mostly weak ones, the mean differences from our values corrected to CCSD(T) were 8% (0.05 eV) for r²SCAN+rVV10, 10% for rev-vdW-DF2, 12% for ωB97M-V, 15% for RPBE-D3 and 17% for HSE06-D3. In 70 random cases, two searches that were at least as thorough as this one differed by over 0.05 eV in five (by up to 1.2 eV, or about 50%), and in a sixth only one of them found a minimum with the molecule whole. So a lower structure is missed in a few per cent or more. In 25 cases, 1.3 to 2 times the area moved the energy by 0.02 eV on average (1%), and 0.19 at most. In 27 cases on nine crystalline faces, a slab half as thick again moved it by 0.01 eV on average (1%) and 0.08 at most, but on rutile TiO₂(110) the thickness moved it by up to 0.3 eV (12%).", "notes": ["The energies count from a single molecule, but its vapour can be largely dimers or larger clusters, from which it would bind less strongly."], "adsorption_energy_eV": {"r²SCAN+rVV10": -1.34, "rev-vdW-DF2": -1.15, "RPBE-D3": -1.08, "HSE06-D3": -1.36, "ωB97M-V": -1.34}, "agreement": "The 5 functionals agree on the sign. They span 0.28 eV, or 21% of r²SCAN+rVV10's value.", "log10_of_the_desorption_rate_per_s": {"about": "Only an estimate, which takes the binding energy for the barrier. Its prefactor of 1e16 per second is assumed, and could be off by two or three powers of ten. Each 0.1 eV of error in the energy is about another, and r²SCAN+rVV10 mostly binds too strongly, so the true rate is probably higher, and may lie outside the range. A reaction may come first.", "150 °C": {"r²SCAN+rVV10": 0, "range_over_the_functionals": [0, 3]}, "300 °C": {"r²SCAN+rVV10": 4, "range_over_the_functionals": [4, 7]}}, "in_r²SCAN+rVV10": {"geometry": {"about": "A bond here is a distance within 0.4 Å of the sum of two covalent radii, or 0.3 Å with H.", "binding": "Its Al is bonded to 1 O of the surface.", "bonds_to_the_surface": {"adsorbate Al (which had bonds to 3 C) to surface O (which had bonds to 1 H and 1 Si)": {"ang": [2.0], "bond_index_ICOBI": [0.34]}}, "height_of_its_lowest_C_over_the_outermost_O_ang": 1.28, "its_most_changed_bonds_free_and_adsorbed_ang": {"Al–C": [[1.963, 1.996], [1.963, 1.983], [1.963, 1.978]]}, "angles_free_and_adsorbed_deg": {"at its bonded Al": [[119.9, 120.0, 120.1], [116.5, 116.9, 119.4]]}, "largest_move_in_the_slab_but_for_H_ang": {"O": 0.34}, "shortest_distance_to_its_periodic_images_ang": 6.34}, "parts_of_the_energy_eV": {"straining_the_slab": 0.2, "straining_the_adsorbate": 0.23, "between_its_periodic_images_without_the_slab": 0.0, "joining_the_two_in_those_shapes": -1.77}, "rVV10's_term_within_the_whole_eV": -0.43, "bader_charges_e": {"net_on_the_adsorbate's_atoms": 0.05, "at_its_closest_bonds_before_and_after": {"adsorbate Al (which had bonds to 3 C)": [2.32, 2.39], "surface O (which had bonds to 1 H and 1 Si)": [-1.45, -1.52]}}, "dipole_of_the_free_adsorbate_debye": 0.01, "shift_of_the_vacuum_level_on_adsorption_eV": 0.22, "other_relaxed_structures": [{"binding": "Its Al is bonded to 1 O of the surface.", "closest_bonds": ["adsorbate Al (which had bonds to 3 C) to surface O (which had bonds to 1 H and 1 Si), 1.99 Å"], "energy_from_the_same_zero_eV": -1.31}], "structure": {"about": "In Å, from the slab's nearest atom, with z along the outward normal.", "cell_ang": [[12.857, 0.0, 0.0], [-2.052, 12.692, 0.0], [0.0, 0.0, 29.0]], "adsorbate": ["Al 3.32 -2.30 1.25", "C 1.35 -4.52 1.61", "C 2.71 -3.99 2.09", "H 1.02 -5.42 2.14", "H 0.56 -3.76 1.75", "H 1.38 -4.79 0.55", "H 3.47 -4.78 1.94", "H 2.67 -3.85 3.17", "C 2.52 0.52 0.71", "C 1.95 -0.85 1.08", "H 3.03 0.51 -0.26", "H 1.77 1.32 0.66", "H 3.27 0.84 1.44", "H 1.37 -0.78 2.01", "H 1.25 -1.22 0.31", "C 6.24 -2.70 0.91", "C 5.20 -1.73 1.47", "H 6.14 -3.70 1.34", "H 6.14 -2.81 -0.18", "H 7.27 -2.38 1.09", "H 5.34 -0.74 1.01", "H 5.40 -1.56 2.54"], "nearest_atoms_of_the_slab": ["H 0.00 0.00 0.00", "O 3.31 -2.97 -0.63", "H -0.08 -3.59 -0.16", "H 3.30 -3.94 -0.69", "O -0.68 0.49 -0.49", "O -0.34 -3.07 -0.93", "O 5.78 -4.46 -2.38", "O 2.08 -1.33 -2.35", "O 0.94 2.11 -1.91", "O 4.68 -1.14 -1.95", "O 3.51 -6.08 -1.00", "O 3.46 2.26 -2.63", "H 4.38 -6.17 -0.58", "O 6.74 -6.06 -0.59", "O 0.40 -5.13 -2.45", "O 8.37 -4.33 -1.93", "Si 3.44 -2.15 -2.07", "Si 7.10 -5.33 -2.00", "O 7.20 -0.94 -2.63", "Si -0.32 1.10 -1.95", "Si 5.01 2.62 -2.38", "O 8.98 0.08 -0.91", "Si -0.48 -3.77 -2.38", "O 5.82 1.23 -2.46", "O 5.23 3.32 -0.93", "Si 1.99 2.88 -2.86", "Si 5.74 -0.33 -2.88", "Si 0.89 -1.29 -3.45"]}}, "orbital_levels_from_the_vacuum_eV": {"about": "A thin slab's edges differ from a thick crystal's, and may be those of either face. An empty level within 1.2 eV of the vacuum is left out.", "r²SCAN+rVV10": {"clean_slab_over_the_whole_zone": {"highest_filled": -8.31, "lowest_empty": -1.59}, "free_adsorbate": {"highest_filled": -5.91}, "with_the_adsorbate_on_the_mesh": {"highest_filled": -5.57, "lowest_empty": -1.73, "shares_of_those_on_the_adsorbate": [0.98, 0.07]}}, "HSE06": {"clean_slab_over_the_whole_zone": {"highest_filled": -9.17, "lowest_empty": -1.4}, "free_adsorbate": {"highest_filled": -6.54}, "with_the_adsorbate_on_the_mesh": {"highest_filled": -6.17, "lowest_empty": -1.49, "shares_of_those_on_the_adsorbate": [0.98, 0.11]}}}, "runs_below": "They are those on the slab with its adsorbate, and any that ran out of memory. The references' had like inputs, and are left out with their warnings. The first steps were stopped after six on purpose, which the DFT code can call a failure.", "run_times": ["relaxations with a learned potential, and not DFT (134 atoms): 27 s on one shared H100.", "search for poses with the learned potential PET-MAD-S 1.6.0 and D3 (134 atoms): 2,358 s on 16 vCPUs (AMD EPYC).", "r²SCAN+rVV10 first steps from several poses in the DFT code, 3 runs (134 atoms): 235 to 481 s each on 8 vCPUs (AMD EPYC).", "r²SCAN+rVV10 relaxation, 4 runs (134 atoms): 49 to 423 s each on 8 vCPUs (AMD EPYC).", "r²SCAN+rVV10 single point, 2 runs (134 atoms): 113 to 311 s each on 8 vCPUs (AMD EPYC, Intel Xeon).", "rev-vdW-DF2 and RPBE single points (134 atoms): 68 s on 8 vCPUs (AMD EPYC).", "HSE06 single point (134 atoms): 14 s on one H200.", "ωB97M-V single point (134 atoms): 19 s on one H200."]}